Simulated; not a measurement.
{"formula": "Cs2NaWCl6", "space_group": "Fm-3m", "property": "relaxed structure and formation energy", "method": {"name": "r²SCAN+U+rVV10 (U = 3 eV on W)", "program": "dft", "known_error": "On oxides and halides with a U in our tests, it missed measured formation enthalpies by 0.03 eV per atom and volumes by 2% on average. Its competing phases and elements may have used any of our builds. Put on one zero, their energies agreed within 0.13 meV per atom in nine of ten, but about one magnetic run in fifty ended in another state."}, "notes": ["A learned potential took the relaxation's first steps, and DFT finished it. No distortion of lower symmetry was looked for, except any that an order of spins or orbitals brings, so the crystal may be unstable against one.", "The values with spin–orbit coupling rest on a further run, with no atom moved and the spins started along c. All the others leave it out.", "The hull is built from a list of measured and predicted phases of these elements, in the same method. Most of those were relaxed by a learned potential and then loosely by DFT, which in a few left the potential's cell as it was.", "The energies of the metals with a U, and of O₂, F₂ and Cl₂, each have a shift that is fitted to measured formation enthalpies.", "The formation energy is relative to bcc Cs, bcc Na, W's fitted energy and Cl₂'s fitted energy.", "Our list of phases has no other structure of this formula, so none was compared.", "Its gap is called direct or indirect in the zone of the magnetic cell, which is twice as large as the crystal's primitive cell and folds its bands.", "The formation energy isn't corrected for spin–orbit coupling.", "The magnetic orders were compared without spin–orbit coupling, which is strong on W, and can change which is lowest.", "r²SCAN+U+rVV10 can choose the wrong magnetic order, or give one to a crystal that really has none."], "caution": "Some of these results are doubtful; see the notes after them.", "structure": {"cell": {"a": 10.364}, "sites": [["Cs", "8c", 0.25, 0.25, 0.25], ["Na", "4a", 0, 0, 0], ["W", "4b", 0.5, 0.5, 0.5], ["Cl", "24e", 0.2619, 0, 0]], "relaxed_in": "r²SCAN+U+rVV10 (U = 3 eV on W)", "before_relaxation": {"source": "a calculated one from the Open Quantum Materials Database", "space_group": "Fm-3m", "cell": {"a": 10.468}, "sites": [["Cs", "8c", 0.25, 0.25, 0.25], ["Na", "4a", 0, 0, 0], ["W", "4b", 0.5, 0.5, 0.5], ["Cl", "24e", 0.2654, 0, 0]]}}, "values": {"formation_energy_eV_per_atom": -1.861, "energy_above_hull_meV_per_atom": 0, "band_gap_eV": 3.82, "gap_is_direct": true, "least_direct_gap_eV": 3.82, "density_g_per_cm3": 4.09, "volume_Å3_per_atom": 27.83, "magnetic_order": "antiferromagnetic", "kind_of_order_is_decided_in_this_method": true, "net_moment_μB_per_formula_unit": 0.0, "band_gap_with_spin_orbit_eV": 3.76, "dimensions_of_bonding": 3, "is_polar": false, "nearest_neighbours_Å": {"W–Cl": 2.47, "Na–Cl": 2.71, "Cs–Cl": 3.67}, "neighbours": {"Cs": "12 Cl at 3.67 Å [CsCl₁₂ cuboctahedron]", "Na": "6 Cl at 2.71 Å [NaCl₆ octahedron]", "W": "6 Cl at 2.47 Å [WCl₆ octahedron]", "Cl": "1 W at 2.47 Å, 1 Na at 2.71 Å and 4 Cs at 3.67 Å"}, "lowest_mixture_of_other_formulas": [{"formula": "Cs3W2Cl9", "space_group": "R3m", "share_of_atoms": 0.7, "formation_energy_eV_per_atom": -1.69, "structure_is_from": "our own calculations"}, {"formula": "NaCl", "space_group": "Fm-3m", "share_of_atoms": 0.2, "formation_energy_eV_per_atom": -2.091, "structure_is_from": "the Materials Project"}, {"formula": "CsCl", "space_group": "Pm-3m", "share_of_atoms": 0.1, "formation_energy_eV_per_atom": -2.285, "structure_is_from": "the Materials Project"}], "energy_above_that_mixture_meV_per_atom": -32}, "notes_on_the_results": {"notes": ["Through its 6 Cl, Na shares corners with 6 W. Through its 6 Cl, W shares corners with 6 Na. That count leaves out Cs.", "Occupations of the d shells' natural orbitals, out of 1 for each spin, with U = 3 eV on W: W, majority 0.99 × 3, 0.31 × 2 and minority 0.27 × 2, 0.10 × 3.", "The gap in r²SCAN+U+rVV10 may be too narrow, but a U on Mo or W can also open a gap in a crystal that is really a metal."]}, "run_times": {"relaxation_and_ground_state": ["The learned potential PET-MAD, first guess at the structure, which DFT may not use (10 atoms): 12 s on 4 vCPUs (AMD EPYC).", "r²SCAN+U+rVV10 single point, 7 runs (spin-polarised): from 11 s (10 atoms, 3×3×3 k-mesh, light settings) to 32 s (20 atoms, 16 k-points, light settings) on 4 vCPUs (Intel Xeon), summing to 2.4 min.", "r²SCAN+U+rVV10 single point (20 atoms, 108 k-points, spin-polarised): 21 s on 16 vCPUs (Intel Xeon).", "r²SCAN+U+rVV10 relaxation (10 atoms, 4×4×4 k-mesh, spin-polarised, 5 steps): 7 s on 16 vCPUs (AMD EPYC).", "r²SCAN+U+rVV10 single point (10 atoms, 3×3×3 k-mesh, light settings): 14 s on 4 vCPUs (Intel Xeon).", "r²SCAN+U+rVV10 single point with band energies, 3 runs (20 atoms, spin-polarised): from 8 s (18 k-points, bands at 9 k-points) to 25 s (108 k-points, bands at 29 k-points) on 16 vCPUs, summing to 56 s.", "r²SCAN+U+rVV10+SOC single point with band energies (20 atoms, 18 k-points, bands at 9 k-points): 20 s on 16 vCPUs (AMD EPYC).", "Together these used 39 vCPU-minutes."]}}